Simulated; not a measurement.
{"formula": "Ca4YZn5", "space_group": "P4/mmm", "property": "optical response and colour of a metal", "method": {"name": "r²SCAN", "program": "dft", "known_error": "In our tests on 21 metals, its reflectance near 633 nm missed the measured one by 4 percentage points in the median, but by 19 to 28 in copper, TiN and AuAl₂, and in an earlier test by 38 in VN."}, "notes": ["The spectrum is that of independent particles, without local fields or spin–orbit coupling. The free electrons' damping isn't calculated, but taken as 0.1 eV. The transitions between bands are smeared by 0.1 eV, and their lifetimes, which would smooth peaks and dips, are left out.", "A reflectance is a flat surface's at normal incidence, and the colour is that of its mirror reflection in daylight. They and ε are means over polarisations. The film is free-standing and has that mean ε, and the sunlight is AM1.5G. The sphere is far smaller than the wavelength, and a value for a range is a mean over photon energy. The dip is the lowest clear local minimum from 390 to 750 nm, and its place is only rough.", "The lowest plasmon is taken as the first energy at which ε₁ rises through zero with an ε₂ under 2, or under 5 if that zero is sharp. The strongest peak of energy loss can lie far higher. Over 8 eV ε₁ often grazes zero, so the plasmon can be many eV wide, and another zero could have counted. Its energy hasn't been tested against measurement."], "structure": {"cell": {"a": 3.633, "c": 18.201}, "sites": [["Ca", "2g", 0, 0, 0.1968], ["Ca", "2g", 0, 0, 0.399], ["Y", "1a", 0, 0, 0], ["Zn", "1d", 0.5, 0.5, 0.5], ["Zn", "2h", 0.5, 0.5, 0.0917], ["Zn", "2h", 0.5, 0.5, 0.2992]], "relaxed_in": "r²SCAN", "starting_structure": "a calculated one from the Alexandria database"}, "values": {"unscreened_plasma_energy_of_free_electrons_eV": 5.2, "least_unscreened_plasma_energy_over_polarisations_eV": 4.7, "polarisation_of_plasmon_and_onset": "across c", "lowest_plasmon_eV": 11.85, "interband_onset_eV": null, "reflectance_percent": {"450 nm": 54, "550 nm": 48, "633 nm": 49, "650 nm": 52}, "permittivity_at_633_nm": {"ε1": -3.0, "ε2": 8.5}, "dip_in_reflectance": {"wavelength_nm": 580, "reflectance_percent": 44}, "interband_ε2": {"0.5 eV": 56, "0.75 eV": 23, "1 eV": 13, "1.25 eV": 10, "1.5 eV": 8.5, "2 eV": 8.3, "3 eV": 7.5, "5 eV": 4.2}, "plasmonic_quality_−ε1/ε2_at_633_nm": 0.36, "colour_CIELAB": {"L*": 75, "a*": 0, "b*": -6, "C*": 6}, "sunlight_absorbed_by_an_opaque_piece_percent": 35, "daylight_through_a_10_nm_film_percent": 37, "width_of_hyperbolic_range_eV": 0.0, "absorption_of_a_small_sphere_in_water_um2_per_um3": {"400 to 700 nm": 27, "700 to 1350 nm": 7.8}, "mean_interband_ε2_from_800_to_2500_nm": 18}, "ground_state": {"method": "r²SCAN", "program": "dft", "energy_above_hull_meV_per_atom": 25, "magnetic_order": "none"}, "notes_on_the_results": {"notes": ["The free electrons' plasma energy is 5.20 eV (5.4 across c and 4.7 along c). The plasmon is given for light polarised across c, where the crystal conducts best. With the transitions between bands, the lowest plasmon lies at 11.85 eV, where that polarisation's ε₁ rises through zero and ε₂, with the free electrons' part, is 0.26.", "Up to 8 eV, the mean ε₂ of the transitions between bands has local peaks of 12 at 2.4 eV and 2.5 at 7.7 eV. For light polarised across c, the ε₂ of the transitions between bands is already over 1 at 0.3 eV, the lowest energy that is looked at, so no onset is given. A clear window, in which it stays under 1 just above the plasmon, is looked for only where the plasmon lies under 5 eV.", "Between 0.5 and 5 eV, a small sphere of it in water absorbs with its most prominent peak at 1.96 eV, where its cross-section for each volume is 25 μm² per μm³ and ε is −3.4 + 6.7i for the polarisation that absorbs most. By 5 eV that cross-section has risen further, to 123. The sphere's plasmon needs ε₁ near −3.5 and a small ε₂."]}, "run_times": {"this_property": ["r²SCAN single point with independent-particle optics (10 atoms, 288 k-points, 154 bands, k·p interpolation between the k-points): 78 s on 4 vCPUs (AMD EPYC)."]}}